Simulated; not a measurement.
{"formula": "GdAs", "space_group": "Fm-3m", "property": "the band gap in LAK, TASK, mTASK or HLE17, semilocal stand-ins for a hybrid", "method": {"name": "a meta-GGA made for gaps, starting from the crystal as relaxed in r²SCAN+rVV10", "program": "VASP 6.6.1", "settings": {"functional": "TASK"}, "run_in": "TASK", "in_general": "Each meta-GGA is self-consistent on the ground state's structure and magnetic order, without spin–orbit coupling. In our tests against measured gaps, mean errors for s–p semiconductors and wide-gap insulators were: TASK +0.1 and −0.5 eV, mTASK +0.4 and +0.5, LAK −0.2 and −2.4, HLE17 −0.3 and −1.7, and r²SCAN −0.6 and −2.5. All were low for oxides with empty d shells, and TASK averaged −0.7 in oxides and fluorides. VASP gives the levels, and our own scripts find the band edges. Any check in GPAW calls Libxc through a wrapper of our own for LAK and HLE17, and makes some of its PAW files afresh.", "caveats": ["In an insulator, potentials of this kind put the f levels of Gd too near the Fermi level. So a real gap that involves them usually comes out too small, and is often missing where the shell holds electrons."]}, "notes": ["In an insulator, potentials of this kind put the f levels of Gd too near the Fermi level. So a real gap that involves them usually comes out too small, and is often missing where the shell holds electrons."], "values": {"band_gap_in_TASK_in_eV": 0, "excess_of_the_least_direct_gap_over_the_band_gap_in_TASK_in_eV": null}, "structure": {"cell": {"a": 5.862}, "sites": [["Gd", "4a", 0, 0, 0], ["As", "4b", 0.5, 0.5, 0.5]], "relaxed_in": "r²SCAN+rVV10", "starting_structure": "a measured one from the Crystallography Open Database"}, "notes_on_the_results": {"notes": ["Band gap in TASK, by VASP, on the structure and in the magnetic order that r²SCAN+rVV10 gave: none, as the valence and conduction bands overlap, by at least 0.06 eV. It keeps the ground state's symmetry and order of moments, so a gapped state with the orbitals or the charges ordered otherwise would be missed.", "Band gap in r²SCAN+rVV10 itself, by our DFT code in the ground state: none, as the valence and conduction bands overlap, by at least 0.48 eV.", "Moments within atomic spheres in TASK: Gd 7.10 μB (r²SCAN+rVV10 has 7.03)."]}, "run_times": {"this_calculation": ["VASP, TASK ground state and band-edge search, including its r²SCAN start (4 atoms, 256 k-points, spin-polarised): 25 min on 16 vCPUs (AMD EPYC)."]}}